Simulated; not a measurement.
{"property": "binding of a point defect to a dislocation", "host": "InP", "host_structure": "zinc-blende", "dislocation": "Lomer edge dislocation", "burgers_vector": "1/2⟨110⟩, 4.18 Å long", "line": "⟨110⟩", "glide_plane": "{001}", "core": "P core", "form": "5/7 ring (rings as seen along the line)", "defect": "S in place of P", "series": ["Substitutes for P, and its vacancy, at the Lomer edge dislocation (P core) in InP, by defect", "S in place of P at the dislocations of InP, by dislocation"], "definition": "The defect's energy in the perfect crystal less that at its best place found at the core, each over the same cell without it, so that a positive value means attraction. The defect is defined by the atoms added and removed, and may take any shape. The main value has the Fermi level at the middle of each method's own gap, and on each side the charge that HSE06 makes stable there, among those found. The cores' own bands keep their filling.", "cell": "A periodic cell of 560 atoms, 16.7 Å long along the line, has two straight dislocations of opposite sign. Each lies 21 Å from the nearest other, and the cell was strained to cancel its mean stress, except along the line. The two cores are chemically unlike, and can carry opposite charges, which shifts each one's electrostatic potential. One dislocation takes the defect.", "method": "Plane-wave PAW DFT in our DFT code, at 0 K, with no vibrations or spin–orbit coupling. Every run has a cutoff of 330 eV (the middle of its fade, and below the program's default for many elements) and Gaussian smearing of 0.01 eV. r²SCAN relaxed the structures, at its own lattice. The values in HSE06 and a dielectric-dependent r²SCAN hybrid (10.3% exact exchange, which is 1/ε∞ in r²SCAN) are single points on those. Each supercell's energy follows our DFT code's search for lower electronic states, magnetic ones included. The reference is a perfect supercell of 576 atoms with the same length along the line. Forces are under 0.02 eV/Å, at the k-point (¼, ¼, ¼). Charged cells have Kumagai and Oba's correction, with r²SCAN's static permittivity (a mean of 12.7), and the two cells are aligned by the potential at the atoms farthest from the cores. A charge counts only where our own test finds its carriers bound to the defect, and not spread through the cell or along a core. A carrier that only a hybrid's own relaxation would trap is missed.", "search": "At the core the learned potential PET-MAD made 55 relaxations, from unlike sites and from random leaps. At each charge of the main search another learned potential relaxed 34 starts. DFT relaxed 19 structures: the lowest of those and some sites picked for their strain or bonding, and at other charges its own lowest and some with a bond opened. The perfect crystal was searched likewise, with 4 in DFT.", "known_errors": "This kind of calculation missed its small check against measurements. In Si, r²SCAN binds neutral O 44% and neutral B 90% more strongly than measured, and neutral Au 53% more weakly, though measurements average over sites. A weaker check of sites, mostly against images of nitride alloys, passed with 9 of 10: in eight cases in GaN, AlN and diamond (four from one experiment) r²SCAN puts the solute on the observed side of the core, as its size alone would, and in GaN it picks the dislocation that gathers more Al, but not the one that gathers more Mg. Binding energies in other hosts, and the charge levels, are unchecked. In 15 repeats, a cell with 1.8 times the atoms changed r²SCAN's binding by 0.025 eV (3%) on average, and by up to 0.08 eV (20%) for a charged dopant in GaAs. In 5, a longer line changed it by 0.016 eV (1%) on average. In 29 random cases, two searches from different seeds, one twice as wide and neither with exchanges of atoms, gave main values within 0.05 eV in 25. For a vacancy and an interstitial in SiC they differed by 0.6 and 0.7 eV (19 and 66%). In 6 cases the energy at some charge differed by over 0.1 eV, so the other charges and the levels are less sure. On 67 bindings in 14 semiconductors, r²SCAN in VASP differed by 0.024 eV (2%) on average, and at most by 0.18 eV (43%), for Cu in InP. That leaves out five in which VASP ended in another spin state, and those in which it gave no value. In 58 tests of r²SCAN, PBEsol and RPBE on small cells, these settings gave forces within 0.5% of those at 600 eV with the default cores.", "doubts": ["A charged defect's binding here includes the electrostatic potential of a charged line, which depends on the distance to the other core, and in a real crystal on its screening.", "Some of these results are doubtful; see the notes after them."], "charge": {"at_the_core": 1, "in_the_perfect_crystal": 1}, "binding_energy_eV": {"r²SCAN": 0.2, "HSE06": 0.19, "dielectric-dependent r²SCAN hybrid": 0.19}, "agreement": "All find attraction. They span 0.01 eV, or 5% of their mean size.", "by_charge": {"+1": {"r²SCAN at the core": "4 In at 2.53–2.58 Å, 0.0 μB", "r²SCAN in the perfect crystal": "4 In at 2.65 Å, 0.0 μB", "binding_eV": {"r²SCAN": 0.2, "HSE06": 0.19}}, "0": {"r²SCAN at the core": "3 In + 1 P at 2.53–2.87 Å, 1.0 μB, but not stable while the clean core is neutral, so the core itself may hold these carriers", "r²SCAN in the perfect crystal": "leaves electrons in a band"}, "−1": {"r²SCAN at the core": "3 In at 2.47–2.50 Å, 0.0 μB, but not stable while the clean core is neutral, so the core itself may hold these carriers", "r²SCAN in the perfect crystal": "leaves electrons in a band"}, "−3": {"r²SCAN at the core": "leaves electrons in a band", "r²SCAN in the perfect crystal": "not calculated"}}, "charge_levels": {"about": "Transitions between the charges that count, in eV above the perfect crystal's valence edge, so with no shallow, hydrogen-like ones. HSE06 has only the charges that r²SCAN makes stable in or near its gap, at the core or in the crystal. The core's are given only within the window in which the clean core stays neutral, as judged by the clean array's bands and by opening a bond to trap two carriers.", "r²SCAN": {"crystal's_gap": 1.03, "in_the_perfect_crystal": "none found", "window": [0.37, 0.61], "at_the_core": "none found", "binding_eV_with_the_Fermi_level_at_the_window's_ends": [0.2, 0.2]}, "HSE06": {"crystal's_gap": 1.36, "in_the_perfect_crystal": "none found", "window": [0.44, 0.91], "at_the_core": "none found", "binding_eV_with_the_Fermi_level_at_the_window's_ends": [0.19, 0.19]}}, "by_place": {"about": "r²SCAN's binding at each unlike place that it relaxed, with the charge +1 there and in the perfect crystal. ", "columns": ["x from the core's middle (Å)", "y", "the clean site's volume (% over the crystal's)", "nearest atoms", "binding (eV)"], "rows": [[0.0, 3.4, -10.0, "4 In at 2.53–2.58 Å", 0.2], [-9.2, -0.3, 1.4, "4 In at 2.59–2.89 Å", 0.04], [10.4, -9.3, -0.3, "4 In at 2.62–2.66 Å", 0.02, "between the dislocations"], [7.7, 2.7, -1.9, "4 In at 2.58–2.76 Å", -0.01], [2.4, -3.1, 9.9, "4 In at 2.62–3.26 Å", -0.37], [1.0, 0.3, -3.0, "1 P + 3 In at 2.21–2.74 Å", -0.86]]}, "structures_in_r²SCAN": {"about": "Of the main states. Atoms are given in Å from the guest, with z along the line, and at the core y normal to {001}. The crystal's nearest neighbours are 2.56 Å apart. A Löwdin charge depends on its basis, and suits only a comparison of the two places.", "clean_core": {"period_ang": 4.18, "in_8.35_ang_of_line": {"rings_of_3_4_5_or_7_atoms": {"5": 4, "7": 4}, "atoms_without_their_four_usual_neighbours": {"P bonded to 3 In and 1 P": 4}}, "shortest_and_longest_bonds_ang": {"In–P": [2.47, 2.72], "P–P": [2.23, 2.23]}, "least_and_greatest_bond_angle_deg": [92, 129]}, "at_the_core": {"ang_from_the_core's_middle": 3.4, "side": "the extra half-plane's (compressed)", "clean_site's_Voronoi_volume_percent_over_the_crystal's": -10.0, "clean_site's_neighbours": {"In": 4}, "electron's_potential_energy_at_the_clean_site_over_the_far_atoms'_eV": 0.24, "nearest_atoms": "4 In at 2.53–2.58 Å", "ang_off_its_site": 0.0, "host_atoms_that_moved_over_0.3_bonds": 0, "Lowdin_charge_e": -0.25, "moment_added_to_the_cell_muB": 0.0, "charge_correction_eV": 0.06, "atoms": ["S 0.00 0.00 0.00", "In 1.81 -1.77 0.00", "In -1.81 -1.77 0.00", "In 0.00 1.42 -2.15", "In 0.00 1.41 2.16", "P -3.85 -0.38 0.00", "P 3.86 -0.38 0.00", "P -1.12 -3.08 -2.09", "P 1.12 -3.08 -2.09", "P 1.12 -3.08 2.09", "P -1.12 -3.09 2.09", "P 2.12 2.66 2.07", "P -2.12 2.66 -2.07", "P -2.12 2.66 2.07", "P 2.12 2.66 -2.07", "P 0.00 -0.01 -4.18", "P 0.00 -0.01 4.18", "In -2.11 4.09 0.00", "In 2.11 4.09 0.00"]}, "in_the_perfect_crystal": {"nearest_atoms": "4 In at 2.65 Å", "ang_off_its_site": 0.0, "host_atoms_that_moved_over_0.3_bonds": 0, "Lowdin_charge_e": -0.28, "moment_added_to_the_cell_muB": 0.0, "charge_correction_eV": 0.06, "atoms": ["S 0.00 0.00 0.00", "In 2.50 0.88 0.00", "In -1.25 0.88 2.17", "In 0.00 -2.65 0.00", "In -1.25 0.88 -2.17", "P -1.20 3.42 -2.07", "P -3.62 -0.01 2.08", "P -1.20 3.42 2.08", "P -3.62 -0.01 -2.08", "P 1.21 -3.40 -2.10", "P 3.61 -0.01 -2.10", "P 2.40 3.42 0.00", "P -2.42 -3.40 0.00", "P 3.61 -0.01 2.10", "P 1.21 -3.40 2.10", "P 0.01 -0.01 -4.18", "P 0.01 -0.01 4.18"]}}, "notes_on_the_results": {"doubts": ["So whatever happens over about 5 Å from a core may owe more to the cell than to a lone dislocation."]}, "run_times": ["r²SCAN relaxation of the host alone in the dipole's cell, with a search for lower electronic states, in our DFT code (560 atoms): 52 s on one H200.", "a search of a defect's sites and shapes, with the learned potential PET-MAD, 2 runs (560 to 576 atoms): 176 to 205 s each on 16 vCPUs (AMD EPYC).", "r²SCAN relaxation of the defect in the dipole's cell, with a search for lower electronic states, in our DFT code, 19 runs (560 atoms): 46 to 131 s each on one H100.", "relaxations with a learned potential, and not DFT, 7 runs (560 to 576 atoms): 2 to 11 s each on one shared H100.", "HSE06 single point of the defect in the dipole's cell, with a search for lower electronic states, in our DFT code, 3 runs (560 atoms): 122 to 125 s each on one H100.", "HSE06 single point of the host alone in the dipole's cell, with a search for lower electronic states, in our DFT code (560 atoms): 99 s on one H200.", "r²SCAN relaxation of carriers that the clean core traps, in the dipole's cell, with a search for lower electronic states, in our DFT code, 2 runs (560 atoms): 76 to 107 s each on one H200.", "dielectric-dependent r²SCAN hybrid single point of the defect in the dipole's cell, with a search for lower electronic states, in our DFT code (560 atoms): 159 s on one H100.", "dielectric-dependent r²SCAN hybrid single point of the host alone in the dipole's cell, with a search for lower electronic states, in our DFT code (560 atoms): 132 s on one H200.", "r²SCAN relaxation of the host alone in the perfect supercell, with a search for lower electronic states, in our DFT code (576 atoms): 46 s on one H100.", "r²SCAN relaxation of the defect in the perfect supercell, with a search for lower electronic states, in our DFT code, 4 runs (576 atoms): 49 to 61 s each on one H100.", "HSE06 single point of the defect in the perfect supercell, with a search for lower electronic states, in our DFT code (576 atoms): 126 s on one H100.", "HSE06 single point of the host alone in the perfect supercell, with a search for lower electronic states, in our DFT code (576 atoms): 111 s on one H200.", "dielectric-dependent r²SCAN hybrid single point of the defect in the perfect supercell, with a search for lower electronic states, in our DFT code (576 atoms): 163 s on one H100.", "dielectric-dependent r²SCAN hybrid single point of the host alone in the perfect supercell, with a search for lower electronic states, in our DFT code (576 atoms): 148 s on one H200."]}